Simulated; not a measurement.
{"formula": "Ti5N3H2", "space_group": "R-3m", "property": "relaxed structure and formation energy", "method": {"name": "r²SCAN", "program": "dft", "known_error": "On compounds other than oxides and halides in our tests, it missed measured formation enthalpies by 0.06 eV per atom and volumes by 1.6% on average. Its competing phases and elements may have used any of our builds. Put on one zero, their energies agreed within 0.13 meV per atom in nine of ten, but about one magnetic run in fifty ended in another state."}, "notes": ["A learned potential took the relaxation's first steps, and DFT finished it. No distortion of lower symmetry was looked for, except any that an order of spins or orbitals brings, so the crystal may be unstable against one.", "The hull is built from a list of measured and predicted phases of these elements, in the same method. Most of those were relaxed by a learned potential and then loosely by DFT, which in a few left the potential's cell as it was.", "In our tests the cohesive energies of 22 transition metals missed by 0.4 eV per atom on average, and a compound carries its elements' errors in proportion.", "The states at the Fermi level are averaged over about 0.1 eV.", "The formation energy leaves out zero-point energy, which matters with so much hydrogen.", "A label such as Ti1 counts that element's sites, in the structure's order.", "The formation energy is relative to ω-Ti (lower in r²SCAN than its usual form), N₂ molecules and H₂ molecules.", "Our list of phases has no other structure of this formula, so none was compared."], "values": {"formation_energy_eV_per_atom": -1.376, "energy_above_hull_meV_per_atom": 59, "cohesive_energy_eV_per_atom": 5.62, "band_gap_eV": 0.0, "states_at_fermi_level_per_eV_per_atom": 0.47, "unenhanced_sommerfeld_coefficient_mJ_per_K2_per_mol_of_atoms": 1.12, "density_g_per_cm3": 5.02, "volume_Å3_per_atom": 9.38, "magnetic_order": "none", "dimensions_of_bonding": 3, "is_polar": false, "nearest_neighbours_Å": {"Ti–N": 2.07, "Ti–H": 2.13}, "neighbours": {"Ti1": "6 N at 2.12 Å and 12 Ti (6 at 2.93 and 6 at 2.99 Å) [TiN₆ octahedron]", "Ti2": "3 N at 2.07 Å, 3 H at 2.15 Å and 12 Ti (3 at 2.88, 6 at 2.99 and 3 at 3.07 Å) [TiN₃H₃ octahedron, uneven bonds]", "Ti3": "3 N at 2.07 Å, 3 H at 2.13 Å and 12 Ti (3 at 2.93, 6 at 2.99 and 3 at 3.07 Å) [TiN₃H₃ octahedron, uneven bonds]", "N1": "6 Ti at 2.07 Å", "N2": "6 Ti (3 at 2.07 and 3 at 2.12 Å)", "H": "6 Ti (3 at 2.13 and 3 at 2.15 Å)"}, "lowest_mixture_of_other_formulas": [{"formula": "Ti2NH", "space_group": "P3m1", "share_of_atoms": 0.64, "formation_energy_eV_per_atom": -1.306, "structure_is_by_analogy": true}, {"formula": "Ti6N5", "space_group": "C2/m", "share_of_atoms": 0.22, "formation_energy_eV_per_atom": -1.854, "structure_is_from": "Alexandria"}, {"formula": "Ti3N2H2", "space_group": "R-3m", "share_of_atoms": 0.14, "formation_energy_eV_per_atom": -1.367, "structure_is_from": "our own calculations"}], "energy_above_that_mixture_meV_per_atom": 59}, "structure": {"cell": {"a": 2.989, "c": 36.348}, "sites": [["Ti", "3a", 0, 0, 0], ["Ti", "6c", 0, 0, 0.1983], ["Ti", "6c", 0, 0, 0.3986], ["N", "3b", 0, 0, 0.5], ["N", "6c", 0, 0, 0.2995], ["H", "6c", 0, 0, 0.0997]], "relaxed_in": "r²SCAN", "before_relaxation": {"source": "a calculated one, made by putting other elements into a structure from the Materials Project or the Crystallography Open Database and relaxing it with the learned potential PET-OMat", "space_group": "R-3m", "cell": {"a": 2.997, "c": 36.675}, "sites": [["Ti", "3a", 0, 0, 0], ["Ti", "6c", 0, 0, 0.198], ["Ti", "6c", 0, 0, 0.3985], ["N", "3b", 0, 0, 0.5], ["N", "6c", 0, 0, 0.2998], ["H", "6c", 0, 0, 0.0998]]}}, "notes_on_the_results": {"notes": ["Through its 6 N, Ti1 shares edges with 12 Ti, and corners with 6 Ti (Ti–N–Ti 178°). Through their 3 N and 3 H, Ti2 and Ti3 each share edges with 12 Ti, and corners with 6 Ti (Ti–N/H–Ti 178 to 180°).", "No lower state came from starting with parallel or opposed spins."]}, "run_times": {"relaxation_and_ground_state": ["The learned potential PET-MAD, first guess at the structure, which DFT may not use (10 atoms): 10 s on 4 vCPUs (AMD EPYC).", "r²SCAN single point, 9 runs (10 atoms): from 6 s (392 k-points, light settings) to 23 s (361 k-points, spin-polarised, light settings) on 4 vCPUs (Intel Xeon), summing to 2.1 min.", "r²SCAN single point, 3 runs (20 atoms, spin-polarised, light settings): from 15 s (200 k-points) to 19 s (196 k-points) on 16 vCPUs (Intel Xeon), summing to 52 s.", "r²SCAN relaxation (10 atoms, 400 k-points, 5 steps): 5 s on 16 vCPUs (Intel Xeon).", "r²SCAN single point with band energies (10 atoms, 578 k-points, bands at 254 k-points): 9 s on 16 vCPUs (Intel Xeon).", "Together these used 27 vCPU-minutes."]}}